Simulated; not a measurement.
{"material": "amorphous SiO₂/largely crystalline HfO₂ with an oxide layer of 75% Be and 25% Mg", "family": "dipole layers between amorphous silica and largely crystalline hafnia", "design": {"dopant": "Be", "codopant": "Mg", "share": 25}, "added_cations_1e14_per_cm2": {"Be": 5.44, "Mg": 1.81}, "method": "Learned potentials made this structure. NEP89 quenched the two films, and PET-MAD relaxed them, and then, with every mass set to 25 u, melted the middle of the stack at 5000 K, held it at 3200 K for 4.5 ps, cooled it to 1400 K in 9 ps and then to 100 K, and relaxed it. r²SCAN at 500 eV (PAW, Γ point, dipole correction) then relaxed it for up to 12 steps, towards 0.12 eV/Å. Atoms tagged 0 stayed where the potentials put them, and those tagged 2 moved as one body. The undoped stacks' and crystalline oxides' values were calculated beforehand in the DFT code, with the same PAW files. A threshold shift is the vacuum step of a blank, which is the same stack with a layer of HfO₂, less this stack's.", "check_against_measurements": "This method missed its check: for six elements, differences between mean shifts were 0.32 V off, where 0.25 was allowed and predicting no change gives 0.44. That supports a large change's direction, and not its size. The other quantities are unchecked. No measured shift was compared for Be.", "limits": "There is no silicon channel, gate metal or fixed charge, and the layer was put at the interface by hand. The potentials have no explicit long-range electrostatics. PET-MAD's energies favour large dipoles more than r²SCAN's do, so it probably exaggerates differences between layers. The slab's free faces can set its gap. The melt's height is fixed by an assumed volume for each oxide, which the added thickness mostly repeats.", "note": "This is one small glass. Its step scatters from glass to glass by 0.6 to 1.2 V, depending on the layer, so only the mean of many is a prediction. A state's shares are as the DFT code divides it among the atoms, and another division would give other shares.", "zero_of_the_shifts": "The blank only adds HfO₂ to HfO₂, which should shift nothing, yet its vacuum step lies 0.26 ± 0.05 V from that of the stack with no layer, for an unknown cause. So the zero of these shifts is unsure by about that much, and those from the blank were mostly more negative than the measured ones.", "threshold_shift_of_all_cells_V": {"mean": 0.016, "standard_error": 0.08, "cells": 127, "mean_from_the_stack_with_no_layer": 0.277}, "r2SCAN": {"vacuum_step_hafnia_less_silica_eV": -1.867, "slab_gap_eV": 3.754, "highest_filled_state_shares": {"O": 0.93, "Si": 0.0, "Hf": 0.05, "Mg": 0.0, "Be": 0.01}, "lowest_empty_state_shares": {"O": 0.41, "Si": 0.0, "Hf": 0.56, "Mg": 0.01, "Be": 0.02}, "threshold_shift_V": 0.187, "largest_force_left_eV_per_angstrom": 0.055, "dopants": {"Be": {"effective_coordination_number": 3.36, "oxygen_bond_angstrom": 1.587, "share_of_its_oxygens_on_Si": 0.59, "share_of_its_oxygens_on_Hf": 0.47}, "Mg": {"effective_coordination_number": 4.75, "oxygen_bond_angstrom": 2.05, "share_of_its_oxygens_on_Si": 0.7, "share_of_its_oxygens_on_Hf": 0.6}}, "Si_O_Si_bridges": 42, "oxygens_on_one_Si": 12, "O_O_bonds": 0}, "structure_from_the_learned_potentials": {"cell_angstrom": [10.5, 10.5, 28.0], "elements": "O O Si O O Si O Si Si O O O Si O O O O O O O O O O Si O O O O O Si Si O Si Si O O O O Si O O O O Si Si O Si Si Si O O Si Si O Si O O O Si O O O Si O Si O O Si O O O Si O O Hf O O O Hf O Hf O O O O O O Hf O O Hf O O O O O Hf O Hf O Hf O Hf O Hf Hf O Hf Hf Hf O Hf O O Hf O O Hf O Hf O Hf O O O O O O O O Hf Hf O Hf O O O O Hf O Hf O O O O O Mg Be Mg O O Be O O Be O Be O Be Be", "tags": "1011100100000111101111000110011001011110001000101000001011010010000110101212212112111221121111211222112222122221212121221122122111121112222112121111111111111111", "positions_angstrom": [[6.313, 7.24, 11.137], [4.267, 9.809, 8.862], [2.103, 2.53, 10.308], [2.553, 2.748, 11.867], [0.661, 1.875, 10.216], [1.011, 0.326, 6.815], [6.202, 9.382, 6.942], [7.488, 0.119, 12.223], [4.406, 6.244, 7.284], [1.91, 1.123, 5.714], [3.037, 5.492, 7.674], [6.726, 3.792, 5.254], [10.164, 8.204, 6.702], [1.12, 6.72, 10.194], [0.939, 10.33, 15.329], [1.242, 0.495, 12.626], [9.117, 3.267, 11.233], [7.624, 4.59, 7.672], [2.429, 9.659, 10.656], [6.134, 10.237, 12.96], [1.914, 4.736, 14.99], [3.193, 1.464, 9.772], [8.337, 10.475, 7.932], [10.288, 6.881, 9.244], [7.386, 8.302, 8.981], [2.085, 3.922, 9.464], [8.034, 9.281, 11.416], [5.408, 3.419, 7.536], [9.9, 5.67, 8.238], [2.138, 9.673, 12.237], [5.058, 6.763, 12.093], [10.489, 1.35, 7.52], [3.357, 1.663, 6.24], [1.844, 6.813, 11.659], [8.288, 2.269, 6.601], [1.202, 5.618, 12.595], [3.497, 6.784, 11.509], [6.764, 4.438, 14.726], [7.686, 7.959, 10.528], [9.252, 4.658, 5.75], [2.946, 2.609, 7.521], [0.332, 9.541, 6.089], [5.069, 7.806, 13.378], [2.288, 4.052, 7.85], [7.985, 3.82, 6.282], [8.599, 2.178, 9.236], [7.541, 2.856, 10.897], [4.647, 9.438, 7.321], [2.88, 10.456, 9.329], [0.233, 6.815, 6.067], [1.908, 10.267, 8.039], [6.268, 4.406, 8.525], [8.918, 1.454, 7.839], [4.84, 5.424, 5.918], [0.789, 4.696, 13.854], [10.433, 8.205, 8.316], [1.454, 8.213, 12.453], [6.544, 3.779, 9.981], [7.622, 9.087, 7.596], [9.045, 7.04, 10.351], [4.16, 0.255, 6.468], [5.475, 5.844, 8.492], [1.798, 1.976, 13.061], [4.175, 7.852, 7.074], [10.364, 5.351, 6.706], [8.543, 8.26, 6.543], [1.026, 4.237, 6.848], [5.952, 3.985, 13.384], [5.325, 5.285, 12.628], [4.233, 2.712, 5.324], [7.196, 1.281, 11.117], [5.255, 3.833, 5.939], [8.097, 4.158, 18.208], [6.627, 0.78, 22.686], [7.2, 2.346, 18.719], [6.63, 4.28, 22.695], [1.375, 0.778, 22.686], [6.195, 2.319, 16.998], [2.671, 9.52, 22.317], [7.813, 0.518, 18.445], [6.919, 6.092, 18.643], [9.397, 2.528, 20.926], [5.251, 1.212, 18.894], [4.703, 6.066, 15.629], [7.522, 10.245, 15.849], [9.068, 7.78, 22.738], [6.675, 6.026, 20.734], [4.395, 2.88, 17.913], [5.472, 4.212, 18.981], [6.672, 9.53, 20.728], [1.166, 6.304, 18.515], [10.406, 0.721, 19.08], [3.899, 3.52, 16.071], [2.401, 7.838, 18.576], [6.676, 2.536, 20.732], [9.726, 4.739, 14.407], [9.165, 4.654, 16.444], [1.423, 6.024, 20.734], [2.674, 2.524, 22.32], [6.627, 7.781, 22.687], [5.791, 0.137, 16.89], [5.773, 8.41, 16.078], [7.923, 9.526, 22.312], [4.143, 9.522, 20.926], [0.009, 0.778, 21.212], [7.924, 2.526, 22.316], [7.308, 6.048, 16.535], [7.924, 6.027, 22.319], [2.672, 6.022, 22.321], [0.009, 7.777, 21.213], [3.817, 7.774, 22.744], [2.911, 10.101, 15.423], [3.822, 4.272, 22.746], [4.87, 2.885, 13.635], [5.258, 7.774, 21.216], [10.372, 7.819, 19.172], [4.146, 6.024, 20.933], [9.461, 10.098, 14.899], [1.375, 7.774, 22.689], [0.012, 4.277, 21.216], [2.785, 5.677, 17.325], [9.223, 9.459, 18.694], [9.068, 0.774, 22.737], [9.395, 9.528, 20.92], [9.541, 9.224, 16.814], [3.816, 0.769, 22.739], [1.426, 2.534, 20.733], [3.251, 8.134, 15.382], [0.372, 4.363, 19.144], [3.901, 9.751, 17.243], [3.862, 7.616, 17.376], [5.263, 4.276, 21.22], [5.292, 7.165, 18.772], [0.688, 2.489, 18.593], [2.438, 2.266, 17.804], [4.148, 2.527, 20.932], [1.422, 9.525, 20.73], [9.071, 4.275, 22.74], [5.257, 0.774, 21.214], [7.828, 7.886, 18.314], [7.776, 8.13, 16.183], [1.379, 4.277, 22.694], [8.662, 0.721, 13.287], [9.396, 6.027, 20.93], [8.853, 8.312, 14.511], [7.164, 3.41, 12.465], [1.862, 2.993, 15.935], [3.35, 5.097, 15.92], [9.029, 3.059, 13.169], [4.581, 0.904, 15.524], [10.245, 6.056, 17.037], [4.957, 9.39, 13.129], [0.569, 3.033, 13.422], [3.429, 9.853, 13.252], [4.191, 2.344, 14.846], [2.581, 1.838, 14.481], [9.814, 2.455, 10.165], [10.444, 3.037, 16.748], [4.676, 7.542, 14.921], [6.138, 5.459, 15.616]]}, "structure_after_r2SCAN": {"cell_angstrom": [10.5, 10.5, 28.0], "elements": "O O Si O O Si O Si Si O O O Si O O O O O O O O O O Si O O O O O Si Si O Si Si O O O O Si O O O O Si Si O Si Si Si O O Si Si O Si O O O Si O O O Si O Si O O Si O O O Si O O Hf O O O Hf O Hf O O O O O O Hf O O Hf O O O O O Hf O Hf O Hf O Hf O Hf Hf O Hf Hf Hf O Hf O O Hf O O Hf O Hf O Hf O O O O O O O O Hf Hf O Hf O O O O Hf O Hf O O O O O Mg Be Mg O O Be O O Be O Be O Be Be", "tags": "1011100100000111101111000110011001011110001000101000001011010010000110101212212112111221121111211222112222122221212121221122122111121112222112121111111111111111", "positions_angstrom": [[6.267, 7.215, 11.126], [4.267, 9.809, 8.862], [2.066, 2.532, 10.303], [2.462, 2.724, 11.879], [0.611, 1.915, 10.215], [1.011, 0.326, 6.815], [6.202, 9.382, 6.942], [7.344, 0.07, 12.148], [4.406, 6.244, 7.284], [1.91, 1.123, 5.714], [3.037, 5.492, 7.674], [6.726, 3.792, 5.254], [10.164, 8.204, 6.702], [1.132, 6.68, 10.137], [0.664, 10.268, 15.231], [1.118, 0.423, 12.518], [9.004, 3.22, 11.271], [7.624, 4.59, 7.672], [2.396, 9.592, 10.607], [5.974, 10.182, 12.839], [1.633, 4.681, 14.906], [3.151, 1.446, 9.797], [8.337, 10.475, 7.932], [10.288, 6.881, 9.244], [7.386, 8.302, 8.981], [2.098, 3.923, 9.465], [7.986, 9.242, 11.418], [5.408, 3.419, 7.536], [9.9, 5.67, 8.238], [2.036, 9.607, 12.166], [5.008, 6.708, 12.072], [10.489, 1.35, 7.52], [3.357, 1.663, 6.24], [1.789, 6.731, 11.623], [8.288, 2.269, 6.601], [1.052, 5.541, 12.494], [3.44, 6.663, 11.501], [6.621, 4.34, 14.762], [7.658, 7.923, 10.521], [9.252, 4.658, 5.75], [2.946, 2.609, 7.521], [0.332, 9.541, 6.089], [4.928, 7.749, 13.355], [2.288, 4.052, 7.85], [7.985, 3.82, 6.282], [8.599, 2.178, 9.236], [7.455, 2.79, 10.876], [4.647, 9.438, 7.321], [2.873, 10.441, 9.325], [0.233, 6.815, 6.067], [1.908, 10.267, 8.039], [6.268, 4.406, 8.525], [8.918, 1.454, 7.839], [4.84, 5.424, 5.918], [0.55, 4.633, 13.732], [10.433, 8.205, 8.316], [1.383, 8.136, 12.39], [6.504, 3.765, 9.978], [7.622, 9.087, 7.596], [9.039, 7.031, 10.351], [4.16, 0.255, 6.468], [5.475, 5.844, 8.492], [1.626, 1.91, 12.984], [4.175, 7.852, 7.074], [10.364, 5.351, 6.706], [8.543, 8.26, 6.543], [1.026, 4.237, 6.848], [5.829, 3.893, 13.376], [5.34, 5.247, 12.62], [4.233, 2.712, 5.324], [7.099, 1.208, 11.009], [5.255, 3.833, 5.939], [7.69, 4.113, 18.069], [6.159, 0.787, 22.564], [6.792, 2.335, 18.62], [6.162, 4.287, 22.574], [0.908, 0.785, 22.565], [5.778, 2.277, 16.938], [2.204, 9.528, 22.196], [7.315, 0.462, 18.293], [6.508, 6.089, 18.536], [8.929, 2.535, 20.805], [4.818, 1.198, 18.841], [4.381, 5.965, 15.527], [7.184, 10.186, 15.726], [8.601, 7.787, 22.617], [6.207, 6.034, 20.613], [3.971, 2.835, 17.869], [5.055, 4.204, 18.877], [6.204, 9.537, 20.607], [0.694, 6.3, 18.355], [9.904, 0.754, 18.963], [3.547, 3.452, 16.021], [1.911, 7.853, 18.398], [6.208, 2.544, 20.611], [9.482, 4.664, 14.257], [8.707, 4.62, 16.228], [0.956, 6.031, 20.613], [2.206, 2.531, 22.198], [6.16, 7.788, 22.566], [5.479, 0.075, 16.824], [5.418, 8.372, 15.98], [7.455, 9.534, 22.191], [3.676, 9.53, 20.805], [-0.458, 0.785, 21.091], [7.456, 2.533, 22.195], [6.922, 6.048, 16.452], [7.456, 6.034, 22.198], [2.205, 6.029, 22.2], [-0.459, 7.784, 21.092], [3.349, 7.781, 22.623], [2.648, 10.051, 15.323], [3.354, 4.279, 22.625], [4.663, 2.895, 13.654], [4.79, 7.781, 21.095], [9.898, 7.787, 19.052], [3.678, 6.032, 20.812], [9.198, 10.015, 14.838], [0.908, 7.781, 22.568], [-0.455, 4.284, 21.095], [2.377, 5.646, 17.224], [8.78, 9.462, 18.6], [8.6, 0.782, 22.616], [8.927, 9.535, 20.799], [9.185, 9.216, 16.742], [3.348, 0.776, 22.618], [0.958, 2.541, 20.611], [2.947, 8.066, 15.272], [-0.072, 4.37, 19.018], [3.556, 9.712, 17.159], [3.427, 7.573, 17.284], [4.795, 4.284, 21.099], [4.868, 7.136, 18.66], [0.219, 2.504, 18.449], [1.991, 2.277, 17.735], [3.681, 2.534, 20.811], [0.954, 9.532, 20.609], [8.604, 4.282, 22.618], [4.79, 0.782, 21.093], [7.383, 7.91, 18.211], [7.428, 8.107, 16.077], [0.911, 4.284, 22.573], [8.468, 0.707, 13.25], [8.928, 6.034, 20.809], [8.56, 8.248, 14.434], [7.002, 3.236, 12.474], [1.497, 2.93, 15.83], [3.005, 5.032, 15.834], [8.86, 2.857, 13.17], [4.322, 0.836, 15.424], [9.779, 6.026, 16.868], [4.819, 9.326, 13.096], [0.386, 2.953, 13.341], [3.298, 9.805, 13.203], [3.928, 2.298, 14.812], [2.338, 1.759, 14.434], [9.764, 2.486, 10.185], [10.008, 3.007, 16.588], [4.399, 7.48, 14.874], [5.811, 5.374, 15.548]]}, "run_times": ["melt and quench of 2 cells with the learned potential PET-MAD, 64 runs (160 atoms): 1,995 to 9,053 s each on 4 vCPUs (AMD EPYC, Intel Xeon).", "r²SCAN relaxation, 128 runs (160 atoms): 138 to 1,126 s each on 16 vCPUs (AMD EPYC, Intel Xeon).", "HSE06 single point, 4 runs (160 atoms): 583 to 738 s each on 16 vCPUs (Intel Xeon)."]}